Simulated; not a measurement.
{"formula": "LaSe2F", "space_group": "Cm", "property": "orbital make-up of the electronic states", "method": {"name": "r²SCAN, with Löwdin's projections of the states", "program": "our DFT code", "known_error": "In our tests on 61 crystals, our DFT code and VASP agreed within 0.05 eV on a centre and 1 point on a share nine times in ten, but another choice of orbitals often changes a share by 10 to 60% of itself, and typically moves a centre by 0.1 eV, or by 0.3 for an early metal's d and 0.7 for a metal's p."}, "notes": ["Our DFT code projects the states on free atoms' orbitals, made orthogonal by Löwdin's method, and our own script averages over energy, so counts and shares are approximate.", "A shell's centre is the mean energy of the middle 80% of its filled states, over all its element's atoms, and its marks are the means around their 10% and 90% points. Its count includes its share of the bonds, so a formally empty shell has one too.", "What a shell has below the lowest energy that is counted, as in the 2s bands of N, O and F, is left out, so its count can be short.", "Energies are from the valence-band top, and states are counted down to −12 eV. A shell may have gaps between its marks, so its centre is a mean and needn't be a level. Weight in a distant band can pull a mark far out, and the centre too.", "The shares of the highest filled and the lowest empty state are means over any states that are degenerate with them. Those within 0.3 eV can differ, since a flatter band nearby can outweigh that state.", "The rest of the states lies in shells that aren't named, such as most elements' outer s, or in no orbital, as between the atoms. Most metals' empty p shells aren't projected on, so their neighbours' counts and shares take in part of that weight.", "The d shell of La is wide enough to take in part of the neighbours' states, so its weight in the filled states can be too high.", "The f shell of La is empty in the free atom, so its count is mixed in from other states, and its weight in the filled states depends much on the projection.", "r²SCAN puts the empty f levels of La too low, so their share of the lowest empty states can be too high.", "These states are calculated without spin–orbit coupling, which would split Se 4p."], "caution": "The crystal's structure or ground state is in some doubt; see the notes after the results.", "structure": {"cell": {"a": 10.727, "b": 4.204, "c": 8.986, "beta": 114.88}, "sites": [["La", "2a", 0, 0, 0], ["La", "2a", 0.408, 0, 0.5745], ["Se", "2a", 0.1326, 0, 0.6131], ["Se", "2a", 0.2567, 0, 0.9073], ["Se", "2a", 0.4883, 0, 0.2603], ["Se", "2a", 0.7186, 0, 0.2818], ["F", "2a", 0.524, 0, 0.8715], ["F", "2a", 0.8872, 0, 0.7024]], "relaxed_in": "r²SCAN", "starting_structure": "a calculated one from the Alexandria database"}, "values": {"filled_shells": {"La 5d": {"electrons_per_atom": 1.3, "centre_eV": -3.75, "lower_mark_eV": -7.9, "upper_mark_eV": -1.0}, "La 4f": {"electrons_per_atom": 0.2, "centre_eV": -3.07, "lower_mark_eV": -6.4, "upper_mark_eV": -0.7}, "Se 4p": {"electrons_per_atom": 4.3, "centre_eV": -2.67, "lower_mark_eV": -4.8, "upper_mark_eV": -0.9}, "F 2p": {"electrons_per_atom": 5.4, "centre_eV": -6.05, "lower_mark_eV": -6.7, "upper_mark_eV": -5.1}}, "shares_within_0.3_eV_of_the_valence_band_top_percent": {"Se 4p": 87, "La 4f": 6, "La 5d": 6, "the rest": 1}, "shares_within_0.3_eV_of_the_conduction_band_bottom_percent": {"Se 4p": 70, "La 5d": 12, "La 4f": 4, "the rest": 14}, "shares_of_the_highest_filled_state_percent": {"Se 4p": 88, "La 4f": 8, "La 5d": 3, "F 2p": 1, "the rest": 1}, "shares_of_the_lowest_empty_state_percent": {"Se 4p": 68, "La 5d": 14, "La 4f": 3, "the rest": 15}}, "ground_state": {"method": "r²SCAN", "program": "our DFT code", "energy_above_hull_meV_per_atom": 79, "magnetic_order": "none"}, "notes_on_the_results": {"notes": ["The remaining notes are on the crystal's structure and ground state.", "In r²SCAN, a gap as narrow as this crystal's is often half the real one, or less."]}, "run_times": {"this_property": ["Our DFT code, r²SCAN single point with density of states (8 atoms, 8×8×8 k-mesh, 15×15×15 k-mesh for the density of states): 2.9 min on 16 vCPUs (Intel Xeon)."]}}